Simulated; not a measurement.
{"material": "In₂Se₃-tet on GeSe", "family": "stacked monolayers of unlike semiconductors", "design": {"first": "GeSe", "second": "In2Se3-tet"}, "what": "The band offsets of one monolayer on another. The barrier for an electron is the second sheet's conduction edge less the first's, and for a hole the first's valence edge less the second's. Where a sheet's two faces are of different elements, the one named last faces the other sheet. A polar sheet's free structure may be given either way up. No sheet's stability was tested. Structures are Cartesian, in Å.", "method": "Each free sheet is relaxed in r²SCAN+rVV10 within its structure type, after a rough relaxation in PBEsol. Its band edges against the vacuum are HSE06's, with r²SCAN's shift by spin–orbit coupling. A slightly strained common cell, relaxed in r²SCAN+rVV10, adds the dipole that joining makes. It stands for a twisted or incommensurate stack, on which the spacing and binding depend. The sheets' mixing of states and screening of each other are left out, as are excitons, and an alloy is one ordered cell. All is in VASP, without spin polarisation.", "check_against_measurements": {"summary": "No barrier for electrons was scored against a measurement in this family. Five between dichalcogenides of Mo, W or Pt were missed by 0.07 eV on average (Baranowski 2017, Li 2021, Catanzaro 2023, Zhao 2024, Zhang 2025). The one that was found for another sheet, from MoS₂ into BN, is converted from two measurements for holes that disagree (Xing 2020, Huberich 2026), and the calculation is 1.3 eV under their mean. The barrier for holes failed its check, mostly through doubtful measurements that it missed by up to 2.8 eV, as from WSe₂ into SnS₂ (Zribi 2019). It was 0.4 to 0.5 eV too small into BN from three dichalcogenides (Ulstrup 2019, Sushko 2020, Magorrian 2022), and 0.4 too large from MoSe₂ into PbI₂ (Xiao 2020). From WS₂ into GaS it is 0.97 eV, against 0.58 for stoichiometric GaS and 0.92 for a sulphur-poor film (Lu 2021). The least change below is a guess from those misses. No binding energy was checked.", "properties": {"barrier for electrons": {"bar": "unchecked", "least_change_taken_as_resolved": "0.6 eV"}}, "failed": {"barrier for holes": "an error in a change of 1.12 eV, against a bar of 0.35 and 1.07 for predicting no change, mostly through three doubtful measurements among nine"}}, "caution": "Some of these results are doubtful; see the notes after them.", "first": {"name": "GeSe", "formula": "GeSe", "structure_type": "puckered, like black phosphorus", "edges_against_the_facing_vacuum_eV": {"r2SCAN": {"valence": -4.908, "conduction": -3.314}, "HSE06": {"valence": -5.065, "conduction": -3.193}, "HSE06_with_spin_orbit_shift": {"valence": -5.048, "conduction": -3.229}}, "edges_in_this_cell's_zone": ["0.55 Å⁻¹ from Γ", "0.65 Å⁻¹ from Γ"], "gap_eV": 1.819, "least_direct_gap_eV": 2.076, "vacuum_rise_from_far_to_facing_side_eV": -0.0, "before_relaxing": {"symbols": ["Ge", "Se", "Ge", "Se"], "cell": [[3.96, 0.0, 0.0], [0.0, 4.368, 0.0], [0.0, 0.0, 16.544]], "positions": [[0.0, 0.17472, 9.544], [1.98, 2.00928, 9.544], [1.98, 2.35872, 7.0], [0.0, -0.17472, 7.0]]}, "relaxed": {"symbols": ["Ge", "Se", "Ge", "Se"], "cell": [[3.786147, 0.0, 0.0], [0.0, 4.580577, 0.0], [0.0, 0.0, 16.58345]], "positions": [[0.0, 0.279277, 9.58345], [1.893074, 2.011011, 9.462981], [1.893074, 2.569566, 7.0], [0.0, 4.3013, 7.120468]]}}, "second": {"name": "In2Se3-tet", "formula": "In2Se3", "structure_type": "the polar α form, whose octahedral In is nearer the other sheet for oct, and whose tetrahedral In for tet", "edges_against_the_facing_vacuum_eV": {"r2SCAN": {"valence": -5.31, "conduction": -4.104}, "HSE06": {"valence": -5.556, "conduction": -3.999}, "HSE06_with_spin_orbit_shift": {"valence": -5.501, "conduction": -3.997}}, "edges_in_this_cell's_zone": ["Γ", "Γ"], "gap_eV": 1.504, "least_direct_gap_eV": 1.504, "vacuum_rise_from_far_to_facing_side_eV": -1.433, "before_relaxing": {"symbols": ["Se", "In", "Se", "In", "Se"], "cell": [[4.0348, 0.0, 0.0], [-2.0174, 3.494239, 0.0], [0.0, 0.0, 20.217328]], "positions": [[0.0, 0.0, 7.0], [0.0, 2.329493, 8.199109], [0.0, 2.329493, 10.819109], [2.0174, 1.164746, 12.018218], [0.0, 0.0, 13.217328]]}, "relaxed": {"symbols": ["Se", "In", "Se", "In", "Se"], "cell": [[4.032916, 0.0, 0.0], [-2.016458, 3.492607, 0.0], [0.0, 0.0, 20.744168]], "positions": [[0.0, 0.0, 7.0], [-0.0, 2.328405, 8.237844], [-0.0, 2.328405, 10.748834], [2.016458, 1.164202, 12.42927], [0.0, 0.0, 13.744168]]}}, "alignment": "type II, with electrons in In₂Se₃-tet and holes in GeSe, 0.99 eV apart", "barriers_from_first_into_second_eV": {"electron": -0.826, "hole": 0.512}, "stack": {"principal_strains": [[0.0093, -0.0213], [0.0228, -0.0091]], "spacing_A": 3.375, "rigid_binding_meV_per_A2": 16.03, "rise_of_second_sheet_by_the_dipole_eV": -0.058, "before_relaxing": {"symbols": ["Ge", "Se", "Ge", "Se", "Ge", "Se", "Ge", "Se", "Ge", "Se", "Ge", "Se", "Ge", "Se", "Ge", "Se", "Ge", "Se", "Ge", "Se", "Ge", "Se", "Ge", "Se", "Ge", "Se", "Ge", "Se", "Ge", "Se", "Ge", "Se", "Ge", "Se", "Ge", "Se", "Ge", "Se", "Ge", "Se", "Se", "In", "Se", "In", "Se", "Se", "In", "Se", "In", "Se", "Se", "In", "Se", "In", "Se", "Se", "In", "Se", "In", "Se", "Se", "In", "Se", "In", "Se", "Se", "In", "Se", "In", "Se", "Se", "In", "Se", "In", "Se", "Se", "In", "Se", "In", "Se", "Se", "In", "Se", "In", "Se", "Se", "In", "Se", "In", "Se", "Se", "In", "Se", "In", "Se", "Se", "In", "Se", "In", "Se"], "cell": [[11.992624, 0.0, 0.0], [-0.086834, 14.284585, 0.0], [0.0, 0.0, 27.026618]], "positions": [[9.358434, 2.682731, 9.58345], [6.796874, 3.031104, 9.462981], [6.360278, 2.682731, 7.0], [6.214609, 0.174186, 7.120468], [5.69118, 14.1104, 9.58345], [3.216454, 0.174186, 9.462981], [2.693023, 14.1104, 7.0], [2.547355, 11.601854, 7.120468], [10.522963, 8.396566, 9.58345], [7.961402, 8.744938, 9.462981], [7.524806, 8.396566, 7.0], [7.379138, 5.88802, 7.120468], [6.942543, 5.539648, 9.58345], [4.380982, 5.888021, 9.462981], [3.944386, 5.539648, 7.0], [3.798718, 3.031103, 7.120468], [3.362123, 2.682731, 9.58345], [0.800562, 3.031104, 9.462981], [0.363966, 2.682731, 7.0], [0.218298, 0.174186, 7.120468], [11.687492, 14.1104, 9.58345], [9.212765, 0.174186, 9.462981], [8.689335, 14.1104, 7.0], [8.543667, 11.601854, 7.120468], [8.107071, 11.253483, 9.58345], [5.545511, 11.601855, 9.462981], [5.108915, 11.253483, 7.0], [4.963246, 8.744937, 7.120468], [4.526651, 8.396566, 9.58345], [1.965091, 8.744938, 9.462981], [1.528495, 8.396566, 7.0], [1.382826, 5.88802, 7.120468], [0.946231, 5.539648, 9.58345], [10.377294, 5.888021, 9.462981], [9.940698, 5.539648, 7.0], [9.79503, 3.031103, 7.120468], [2.11076, 11.253483, 9.58345], [11.541823, 11.601855, 9.462981], [11.105227, 11.253483, 7.0], [10.959558, 8.744937, 7.120468], [10.282144, 3.741146, 13.28245], [8.29061, 2.550764, 14.520294], [8.29061, 2.550764, 17.031284], [8.276138, 4.931529, 18.71172], [10.282144, 3.741146, 20.026618], [8.305082, 0.17, 13.28245], [6.226713, 13.264203, 14.520294], [6.226713, 13.264203, 17.031284], [6.299076, 1.360382, 18.71172], [8.305082, 0.17, 20.026618], [10.238727, 10.883439, 13.28245], [8.247193, 9.693057, 14.520294], [8.247193, 9.693057, 17.031284], [8.232721, 12.073821, 18.71172], [10.238727, 10.883439, 20.026618], [8.261665, 7.312293, 13.28245], [6.270131, 6.12191, 14.520294], [6.270131, 6.12191, 17.031284], [6.255659, 8.502675, 18.71172], [8.261665, 7.312293, 20.026618], [6.284603, 3.741146, 13.28245], [4.293069, 2.550764, 14.520294], [4.293069, 2.550764, 17.031284], [4.278597, 4.931529, 18.71172], [6.284603, 3.741146, 20.026618], [4.307541, 0.17, 13.28245], [2.229172, 13.264203, 14.520294], [2.229172, 13.264203, 17.031284], [2.301535, 1.360382, 18.71172], [4.307541, 0.17, 20.026618], [6.241186, 10.883439, 13.28245], [4.249651, 9.693057, 14.520294], [4.249651, 9.693057, 17.031284], [4.23518, 12.073821, 18.71172], [6.241186, 10.883439, 20.026618], [4.264124, 7.312293, 13.28245], [2.272589, 6.12191, 14.520294], [2.272589, 6.12191, 17.031284], [2.258118, 8.502675, 18.71172], [4.264124, 7.312293, 20.026618], [2.287062, 3.741146, 13.28245], [0.295527, 2.550764, 14.520294], [0.295527, 2.550764, 17.031284], [0.281056, 4.931529, 18.71172], [2.287062, 3.741146, 20.026618], [0.31, 0.17, 13.28245], [10.224255, 13.264203, 14.520294], [10.224255, 13.264203, 17.031284], [10.296617, 1.360382, 18.71172], [0.31, 0.17, 20.026618], [2.243645, 10.883439, 13.28245], [0.25211, 9.693057, 14.520294], [0.25211, 9.693057, 17.031284], [0.237638, 12.073821, 18.71172], [2.243645, 10.883439, 20.026618], [0.266583, 7.312293, 13.28245], [10.267672, 6.12191, 14.520294], [10.267672, 6.12191, 17.031284], [10.2532, 8.502675, 18.71172], [0.266583, 7.312293, 20.026618]]}, "relaxed": {"symbols": ["Ge", "Se", "Ge", "Se", "Ge", "Se", "Ge", "Se", "Ge", "Se", "Ge", "Se", "Ge", "Se", "Ge", "Se", "Ge", "Se", "Ge", "Se", "Ge", "Se", "Ge", "Se", "Ge", "Se", "Ge", "Se", "Ge", "Se", "Ge", "Se", "Ge", "Se", "Ge", "Se", "Ge", "Se", "Ge", "Se", "Se", "In", "Se", "In", "Se", "Se", "In", "Se", "In", "Se", "Se", "In", "Se", "In", "Se", "Se", "In", "Se", "In", "Se", "Se", "In", "Se", "In", "Se", "Se", "In", "Se", "In", "Se", "Se", "In", "Se", "In", "Se", "Se", "In", "Se", "In", "Se", "Se", "In", "Se", "In", "Se", "Se", "In", "Se", "In", "Se", "Se", "In", "Se", "In", "Se", "Se", "In", "Se", "In", "Se"], "cell": [[11.992624, 0.0, 0.0], [-0.086834, 14.284585, 0.0], [0.0, 0.0, 26.725026]], "positions": [[9.351539, 2.691949, 9.59969], [6.808198, 2.997561, 9.470817], [6.349681, 2.696463, 7.004272], [6.223762, 0.157323, 7.166657], [5.669879, 14.128311, 9.640161], [3.20569, 0.144585, 9.484574], [2.6889, 14.127713, 7.000574], [2.553609, 11.581553, 7.095606], [10.507862, 8.417233, 9.655682], [7.964674, 8.735849, 9.500835], [7.511088, 8.414795, 7.022218], [7.389324, 5.872915, 7.183078], [6.927473, 5.54268, 9.650215], [4.386757, 5.86385, 9.504452], [3.932077, 5.55529, 7.025769], [3.808785, 3.013838, 7.165025], [3.353799, 2.686131, 9.638023], [0.805905, 2.999246, 9.513738], [0.364032, 2.700516, 7.023882], [0.232244, 0.156195, 7.086209], [11.693309, 14.139726, 9.558155], [9.23053, 0.148855, 9.463211], [8.67627, 14.125891, 7.002594], [8.555958, 11.586737, 7.178032], [8.082651, 11.279732, 9.649134], [5.534912, 11.588689, 9.476543], [5.097767, 11.273808, 7.0], [4.972843, 8.728794, 7.159635], [4.527823, 8.414548, 9.639878], [1.982227, 8.732512, 9.528337], [1.525049, 8.411787, 7.053217], [1.390269, 5.868735, 7.179715], [0.937382, 5.549334, 9.652303], [10.386017, 5.869252, 9.522125], [9.929412, 5.560585, 7.035504], [9.813214, 3.019312, 7.138627], [2.116689, 11.290009, 9.572955], [11.558254, 11.588837, 9.50039], [11.095036, 11.268958, 7.0307], [10.975567, 8.728046, 7.185769], [10.285913, 3.75358, 12.994645], [8.29025, 2.534479, 14.227377], [8.292558, 2.561631, 16.742032], [8.277808, 4.945267, 18.419455], [10.280161, 3.7331, 19.72011], [8.300242, 0.181839, 13.001654], [6.228865, 13.242257, 14.234788], [6.22733, 13.270246, 16.748817], [6.301838, 1.373002, 18.419631], [8.305478, 0.163442, 19.720893], [10.233142, 10.886753, 12.988394], [8.248006, 9.665274, 14.2325], [8.251088, 9.698896, 16.747603], [8.233751, 12.085565, 18.420992], [10.237241, 10.875751, 19.721737], [8.267144, 7.317543, 12.993767], [6.273045, 6.106708, 14.230668], [6.2694, 6.134559, 16.744664], [6.259571, 8.51529, 18.41955], [8.261471, 7.303802, 19.722622], [6.285913, 3.760124, 13.003569], [4.292046, 2.540053, 14.229185], [4.294116, 2.559407, 16.743526], [4.28192, 4.944874, 18.416557], [6.282756, 3.733289, 19.721024], [4.314712, 0.179675, 13.010196], [2.226294, 13.244437, 14.2301], [2.233667, 13.27165, 16.744031], [2.301768, 1.373832, 18.419588], [4.304817, 0.163664, 19.720752], [6.25134, 10.886352, 13.005945], [4.251782, 9.671688, 14.231635], [4.251391, 9.70192, 16.745318], [4.240099, 12.085378, 18.419136], [6.239228, 10.874493, 19.725026], [4.264259, 7.3233, 13.005568], [2.260934, 6.105092, 14.224184], [2.274209, 6.130957, 16.739597], [2.257483, 8.514846, 18.419041], [4.260834, 7.305025, 19.719613], [2.289877, 3.753725, 12.995708], [0.289912, 2.538966, 14.225724], [0.296807, 2.560253, 16.74168], [0.282889, 4.945013, 18.418125], [2.286813, 3.734992, 19.719886], [0.310865, 0.177729, 13.008571], [10.212898, 13.236261, 14.224788], [10.224437, 13.270331, 16.741105], [10.299429, 1.373363, 18.415886], [0.307218, 0.161493, 19.720287], [2.243165, 10.885857, 13.010143], [0.2365, 9.667475, 14.223584], [0.250642, 9.699933, 16.740211], [0.239147, 12.085815, 18.418221], [2.242687, 10.876058, 19.719778], [0.264752, 7.319685, 12.983971], [10.264325, 6.104729, 14.226427], [10.270156, 6.130244, 16.74311], [10.256121, 8.514712, 18.417096], [0.264451, 7.303995, 19.722796]]}}, "notes_on_the_results": {"warnings": ["One barrier is too near zero for this method to settle the type of alignment."]}, "run_times": ["r²SCAN+rVV10 relaxation of a free sheet in VASP, on 8×8 k-points, 2 runs (4 to 5 atoms): 721 to 1,366 s each on 16 vCPUs (AMD EPYC).", "r²SCAN and HSE06 bands of a free sheet in VASP, on 12×10 k-points (4 atoms): 320 s on 16 vCPUs (AMD EPYC).", "r²SCAN bands of a free sheet with spin–orbit coupling in VASP, on 36×30 k-points (4 atoms): 1,749 s on 16 vCPUs (AMD EPYC).", "r²SCAN and HSE06 bands of a free sheet in VASP, on 12×12 k-points (5 atoms): 525 s on 16 vCPUs (Intel Xeon).", "r²SCAN bands of a free sheet with spin–orbit coupling in VASP, on 24×24 k-points (5 atoms): 746 s on 16 vCPUs (AMD EPYC).", "r²SCAN+rVV10 search for the stack's spacing in VASP, on 2×2 k-points (100 atoms): 10,686 s on 60 vCPUs (AMD EPYC).", "r²SCAN+rVV10 relaxation of the stack in VASP, on 2×2 k-points, 2 runs (100 atoms): 2,395 to 4,288 s each on 60 vCPUs (AMD EPYC, Intel Xeon).", "r²SCAN+rVV10 energy and dipole of the stack in VASP, on 2×2 k-points (100 atoms): 2,110 s on 60 vCPUs (AMD EPYC).", "r²SCAN+rVV10 energy and dipole of the stack's lower sheet in VASP, on 2×2 k-points (40 atoms): 531 s on 60 vCPUs (Intel Xeon).", "r²SCAN+rVV10 energy and dipole of the stack's upper sheet in VASP, on 2×2 k-points (60 atoms): 1,707 s on 60 vCPUs (AMD EPYC)."]}